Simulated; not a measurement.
{"formula": "MgCo6P4", "space_group": "P-6m2", "property": "magnetic ordering temperature, exchange couplings and magnons", "method": {"name": "r²SCAN linear response, with a classical Monte Carlo", "program": "The DFT code and UppASD 6.0.2"}, "notes": ["The spins are turned slightly, with all the electrons free to relax, and the energy is mapped on E = −Σ J e·e over pairs of unit vectors, so a positive J favours parallel spins.", "The model leaves out anisotropy, which can hold a collinear order against a small gain.", "The Curie–Weiss temperature is much rougher than an ordering temperature, and can have the wrong sign where couplings compete.", "A coupling's neighbours are the number of such pairs that an atom of its first site has, on average.", "An element's sites are numbered as they come in the structure."], "caution": "Some of these results are doubtful; see the notes after them.", "values": {"curie_temperature_K": null, "mean_field_temperature_K": null, "curie_weiss_temperature_K": 87, "model_keeps_the_order": false, "magnon_bandwidth_meV": null, "mean_spins_with_what_they_induce_μB": {"Co1": 0.45, "Co2": 0.24}, "chief_couplings": [{"pair": "Co1–Co1", "distance_Å": 2.56, "neighbours": 2, "J_meV": 8.6}, {"pair": "Co1–Co1", "distance_Å": 3.35, "neighbours": 2, "J_meV": -2.1}, {"pair": "Co1–Co1", "distance_Å": 3.94, "neighbours": 2, "J_meV": -1.4}, {"pair": "Co1–Co1", "distance_Å": 5.17, "neighbours": 4, "J_meV": 3.0}, {"pair": "Co2–Co2", "distance_Å": 2.61, "neighbours": 2, "J_meV": 2.4}, {"pair": "Co2–Co2", "distance_Å": 3.35, "neighbours": 2, "J_meV": -1.1}, {"pair": "Co2–Co2", "distance_Å": 3.89, "neighbours": 2, "J_meV": -0.6}, {"pair": "Co1–Co2", "distance_Å": 2.61, "neighbours": 4, "J_meV": 3.8}, {"pair": "Co1–Co2", "distance_Å": 4.1, "neighbours": 4, "J_meV": -0.38}]}, "structure": {"cell": {"a": 6.501, "c": 3.355}, "sites": [["Mg", "1a", 0, 0, 0], ["Co", "3j", 0.5353, 0.4647, 0], ["Co", "3k", 0.1995, 0.8005, 0.5], ["P", "1c", "1/3", "2/3", 0], ["P", "3k", 0.8148, 0.1852, 0.5]], "relaxed_in": "r²SCAN", "starting_structure": "a measured one from the Crystallography Open Database"}, "ground_state": {"method": "r²SCAN", "program": "dft", "energy_above_hull_meV_per_atom": 0, "magnetic_order": "ferromagnetic", "kind_of_order_is_decided_in_this_method": false}, "notes_on_the_results": {"notes": ["In this calculation it is a metal.", "All of one atom's couplings add up to: Co1 +27.8, Co2 +14.0 meV. The model fades them out between 12 and 24 Å, and each sum is of the faded ones, though the chief couplings are given whole. Couplings that aren't listed change these sums markedly.", "Cooled in UppASD, the model ends in a spiral with a period of about 13 Å, 1.4 meV per spin below this order. That gain is 11.6% of the cooled state's energy. In that state the Co1–Co2 pairs at 2.61 Å that are parallel in this order have a mean cosine of +0.67, and the Co1–Co1 pairs at 5.17 Å that are parallel in this order have a mean cosine of +0.04.", "In a classical Monte Carlo (UppASD) the cooled state orders at 46 K, against 110 K in mean field. Since that state isn't the collinear order that was calculated, neither of its temperatures is given as a value. Couplings from small turns may not hold so far from the calculated order, so they suggest only that turning some spins would lower it. Moments this small change their size as they turn, which the model leaves out, so the temperatures may be wrong by a factor of two or more.", "The response is on a k-mesh of 960 points, with a smearing of 0.1 eV.", "A metal's distant couplings converge slowly. In our test on 142 metals of up to 16 atoms, by the force theorem, a k-mesh 1.5 times as fine, with the couplings faded out by 36 Å, changed the mean-field temperature by a median 1%. It changed those stiffnesses and magnon speeds that we would give as values by a median 3%, and one in ten by over 14%, and it reversed the order's stability against small turns in 9 of the metals.", "The remaining notes are on the crystal's structure and ground state.", "The magnetic order is undecided, since the lowest states are too close to rank with confidence. DFT often gives a metal weak moments that the real one lacks, so this one's may not be real."]}, "run_times": {"this_property": ["r²SCAN single point (11 atoms, 128 k-points, spin-polarised, light settings): 19 s on 4 vCPUs (AMD EPYC).", "r²SCAN single point with exchange couplings (11 atoms, 960 k-points, spin-polarised): 21 min on 8 vCPUs (Intel Xeon).", "UppASD, classical Heisenberg Monte Carlo temperature scan with the model's ground state (6 spins and 8,532 couplings per cell, supercells of some thousands of spins): 13 min on 4 vCPUs (Intel Xeon).", "Together these used 3.6 vCPU-hours."]}}